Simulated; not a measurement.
{"formula": "BaCdPH", "space_group": "R-3m", "property": "orbital make-up of the electronic states", "method": {"name": "r²SCAN, with Löwdin's projections of the states", "program": "our DFT code", "known_error": "In our tests on 61 crystals, our DFT code and VASP agreed within 0.05 eV on a centre and 1 point on a share nine times in ten, but another choice of orbitals often changes a share by 10 to 60% of itself, and typically moves a centre by 0.1 eV, or by 0.3 for an early metal's d and 0.7 for a metal's p."}, "notes": ["Our DFT code projects the states on free atoms' orbitals, made orthogonal by Löwdin's method, and our own script averages over energy, so counts and shares are approximate.", "A shell's centre is the mean energy of the middle 80% of its filled states, over all its element's atoms, and its marks are the means around their 10% and 90% points. Its count includes its share of the bonds, so a formally empty shell has one too.", "In our tests against measurement (in arXiv:1505.05245 and arXiv:2007.11150), r²SCAN put the d states of Zn and Cd 1.6 to 3.2 eV too high.", "Energies are from the valence-band top, and states are counted down to −12 eV, or −17 for Ba 5p, Cd 4d and P 3p. A shell may have gaps between its marks, so its centre is a mean and needn't be a level. Weight in a distant band can pull a mark far out, and the centre too.", "The shares of the highest filled and the lowest empty state are means over any states that are degenerate with them. Those within 0.3 eV can differ, since a flatter band nearby can outweigh that state.", "The rest of the states lies in shells that aren't named, such as most elements' outer s, or in no orbital, as between the atoms. Most metals' empty p shells aren't projected on, so their neighbours' counts and shares take in part of that weight.", "The empty d shell of Ba is projected on for the shares, and not for the counts.", "The d shell of Ba is wide enough to take in part of the neighbours' states, so its weight in the filled states can be too high.", "These states are calculated without spin–orbit coupling, which would split Ba 5p."], "structure": {"cell": {"a": 4.455, "c": 32.524}, "sites": [["Ba", "3a", 0, 0, 0], ["Ba", "3b", 0, 0, 0.5], ["Cd", "6c", 0, 0, 0.2504], ["P", "6c", 0, 0, 0.1034], ["H", "6c", 0, 0, 0.3096]], "relaxed_in": "r²SCAN", "starting_structure": "a calculated one from the Alexandria database"}, "values": {"filled_shells": {"Ba 5p": {"electrons_per_atom": 6.0, "centre_eV": -13.0, "lower_mark_eV": -13.3, "upper_mark_eV": -12.2}, "Cd 4d": {"electrons_per_atom": 10.0, "centre_eV": -8.39, "lower_mark_eV": -8.9, "upper_mark_eV": -7.9}, "P 3p": {"electrons_per_atom": 4.8, "centre_eV": -1.52, "lower_mark_eV": -4.2, "upper_mark_eV": -0.6}, "H 1s": {"electrons_per_atom": 1.6, "centre_eV": -3.33, "lower_mark_eV": -5.6, "upper_mark_eV": -1.5}}, "shares_within_0.3_eV_of_the_valence_band_top_percent": {"P 3p": 83, "Ba 5d": 4, "Cd 4d": 4, "H 1s": 3, "the rest": 6}, "shares_within_0.3_eV_of_the_conduction_band_bottom_percent": {"Ba 5d": 84, "P 3p": 5, "Cd 4d": 1, "the rest": 10}, "shares_of_the_highest_filled_state_percent": {"P 3p": 90, "Cd 4d": 4, "the rest": 6}, "shares_of_the_lowest_empty_state_percent": {"Ba 5d": 88, "P 3p": 3, "Cd 4d": 1, "the rest": 8}}, "ground_state": {"method": "r²SCAN", "program": "our DFT code", "energy_above_hull_meV_per_atom": 0, "magnetic_order": "none"}, "notes_on_the_results": {"notes": ["The highest energy at which Ba 5p holds most of the states is −12.59 eV, and the next band begins 2.35 eV above that.", "The remaining notes are on the crystal's structure and ground state.", "At its size, the gap in r²SCAN is typically 20 to 40% too narrow, by our tests, and can be under half the real one."]}, "run_times": {"this_property": ["Our DFT code, r²SCAN single point with density of states, 2 runs (8 atoms, 7×7×7 k-mesh, 15×15×15 k-mesh for the density of states): 28 to 38 s each on 16 vCPUs (Intel Xeon).", "Of these, the runs added for the analysis of the shells (methods run: r²SCAN) used 7.5 vCPU-minutes.", "Of these, the runs added for the analysis of the band edges (methods run: r²SCAN) used 10 vCPU-minutes.", "A calculation may also rest on runs that weren't added for it."]}}